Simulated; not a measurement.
{"formula": "SrPo", "space_group": "Fm-3m", "property": "phonon spectrum", "method": {"name": "harmonic phonons by finite displacements in r²SCAN+rVV10", "program": "The DFT code for the forces and phonopy 4.13 for the interpolation, with our own scripts for the force constants and sums", "known_error": "In our tests of r²SCAN on insulators without moments, the highest optical frequency at Γ, without any longitudinal shift, was typically 1.3% from the measured one (91 crystals) and the entropy at 298 K 1.2% (62), with nine in ten within about 6 and 4%, but one soft polar mode was 30% too low."}, "notes": ["The force constants are from frozen waves at 11 distinct wavevectors, on a superlattice that is at least 23 Å across.", "The LO–TO splitting is from Born charges and ε∞ found by perturbation theory with r²SCAN.", "The optical frequencies at Γ are without the shift of the longitudinal modes.", "The sums over the modes are given whether or not the crystal survives to each temperature, and leave out anharmonicity and thermal expansion.", "An instability between the calculated wavevectors could be missed, as could a weak one to a uniform strain.", "The Debye temperature is that of a Debye spectrum with the same mean frequency, and can lie far from the usual one, which rests on the sound waves.", "The dispersion's lines are in the reciprocal axes of the conventional cell, and run from Γ up to the wave that doubles the primitive cell. A point with * is interpolated, which is least sure for the lowest branches, and can make a real mode imaginary. At ζ = 0 the longitudinal modes have their shift for that direction.", "The vibrations are calculated without spin–orbit coupling, which can shift them with such heavy atoms.", "The remaining notes are on the crystal's structure and ground state.", "Rough estimates, from structures that learned potentials relaxed, put some other structures of this formula higher, and DFT didn't calculate them.", "Nearly all the compounds of Po from which the hull is built are copies of like elements' compounds, so a missing competing phase is likelier than usual.", "Without spin–orbit coupling, the gap in r²SCAN+rVV10 of a compound of Pb, Bi or Po can be far wider than the real one, as it is in PbTe and Bi₂Te₃.", "With spin–orbit coupling a gap in r²SCAN+rVV10 is usually too narrow, so it needn't be nearer the real one than the gap without."], "values": {"has_imaginary_modes": false, "highest_frequency_cm-1": 144, "optical_frequencies_at_gamma_cm-1": [108, 108, 108], "highest_longitudinal_frequency_at_gamma_cm-1": 144, "frequencies_at_zone_boundary_cm-1": {"X": [38, 38, 55, 111, 111, 117], "L": [66, 66, 80, 93, 93, 142]}, "dispersion_cm-1": {"(ζ, 0, 0)": {"ζ = 0": [0, 0, 0, 108, 108, 144], "ζ = 1/4*": [17, 17, 42, 109, 109, 138], "ζ = 1/2": [30, 30, 73, 110, 110, 117], "ζ = 3/4*": [36, 36, 69, 111, 111, 112], "ζ = 1": [38, 38, 55, 111, 111, 117]}, "(ζ, ζ, 0)": {"ζ = 0": [0, 0, 0, 108, 108, 144], "ζ = 1/4": [25, 40, 49, 102, 109, 139], "ζ = 1/2": [43, 66, 76, 92, 113, 126], "ζ = 3/4": [52, 52, 63, 104, 116, 117], "ζ = 1": [38, 38, 55, 111, 111, 117]}, "(ζ, ζ, ζ)": {"ζ = 0": [0, 0, 0, 108, 108, 144], "ζ = 1/8*": [22, 22, 30, 107, 107, 143], "ζ = 1/4*": [42, 42, 56, 103, 103, 142], "ζ = 3/8*": [58, 58, 74, 97, 97, 143], "ζ = 1/2": [66, 66, 80, 93, 93, 142]}}, "density_of_states": {"bin_width_cm-1": 10, "percent_of_modes": [0, 0, 1, 5, 10, 12, 12, 9, 0, 8, 17, 13, 6, 5, 1]}, "mean_frequency_cm-1": 84, "mean_frequency_by_element_cm-1": {"Sr": 102, "Po": 66}, "debye_temperature_of_the_mean_frequency_K": 161, "widest_gap_cm-1": 12, "branch_groups": [{"branches": 3, "range_cm-1": [0, 80], "kinetic_energy_percent": {"Po": 83, "Sr": 17}}, {"branches": 3, "range_cm-1": [92, 144], "kinetic_energy_percent": {"Sr": 83, "Po": 17}}], "zero_point_energy_meV_per_atom": 15.6, "vibrational_free_energy_meV_per_atom": {"50 K": 14, "100 K": 4, "200 K": -30, "298 K": -76, "600 K": -261, "1000 K": -568}, "vibrational_entropy_J_per_K_mol_atoms": {"50 K": 10.7, "100 K": 24.0, "200 K": 40.0, "298 K": 49.8, "600 K": 67.1, "1000 K": 79.8}, "isochoric_heat_capacity_J_per_K_mol_atoms": {"50 K": 15.7, "100 K": 21.9, "200 K": 24.1, "298 K": 24.6, "600 K": 24.8, "1000 K": 24.9}, "isochoric_specific_heat_at_298_K_J_per_g_K": 0.166, "mean_on_site_force_constant_N_per_m": {"Sr": 57, "Po": 61}, "rms_displacement_along_one_axis_at_298_K_Å": {"Sr": 0.117, "Po": 0.112}, "rms_displacement_along_one_axis_at_0_K_Å": {"Sr": 0.047, "Po": 0.038}}, "structure": {"cell": {"a": 6.811}, "sites": [["Sr", "4a", 0, 0, 0], ["Po", "4b", 0.5, 0.5, 0.5]], "relaxed_in": "r²SCAN+rVV10", "starting_structure": "a measured one from the Crystallography Open Database"}, "ground_state": {"method": "r²SCAN+rVV10", "program": "dft", "energy_above_hull_meV_per_atom": 0, "magnetic_order": "none"}, "notes_on_the_results": {"notes": ["The zone's boundary is listed only where a wave doubles the cell. The softest mode there has 73% of its kinetic energy on Po and 27% on Sr, and moves the atoms mostly across the wavevector."]}, "run_times": {"this_property": ["r²SCAN+rVV10 single point, 6 runs: from 6 s (2 atoms, 8×8×8 k-mesh) to 91 s (4 atoms, 256 k-points) on 4 vCPUs (AMD EPYC), summing to 5.0 min.", "r²SCAN+rVV10 single point, 11 runs: from 48 s (8 atoms, 128 k-points) to 2.4 min (16 atoms, 64 k-points) on 16 vCPUs (AMD EPYC), summing to 20 min.", "r²SCAN DFPT permittivity and Born charges with their ground state (2 atoms, 6×6×6 k-mesh, 6×6×6 k-mesh for the field's response in a reduced basis, 10×10×10 k-mesh for the sum of the electric susceptibility): 27 s on 4 vCPUs (AMD EPYC).", "phonopy, phonon spectrum and thermal properties from given force constants (2 atoms): 3 s on 4 vCPUs (AMD EPYC).", "phonopy, phonon density of states from given force constants (2 atoms): 4 s on 4 vCPUs (AMD EPYC).", "phonopy, phonon dispersion from given force constants (2 atoms): 2 s on 4 vCPUs (AMD EPYC).", "Together these used 5.6 vCPU-hours."]}}